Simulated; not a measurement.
{"formula": "CoCO3", "space_group": "R-3c", "property": "the elastic constants, and the bulk, shear and Young's moduli", "method": {"name": "small strains, starting from the crystal as relaxed in optB88-vdW", "program": "VASP 6.6.1", "run_in": "optB88-vdW", "as_run": ["VASP strained the relaxed crystal, in optB88-vdW."], "by_quantity": ["bulk modulus: optB88-vdW, Hill's mean"], "in_general": "The cell is strained slightly along each independent direction, its atoms are relaxed, and the elastic constants are read from the stresses, in the ground state's own method and magnetic order. The moduli are Hill's means for a dense polycrystal at 0 K. They say how a perfect crystal gives at first, and nothing of when it yields or breaks. Our DFT code, VASP or ABINIT gives the forces and stresses, and our own scripts fit the constants to them. Outside our DFT code they also relax the atoms, and they correct VASP's stress for its cutoff."}, "notes": ["VASP strained the relaxed crystal, in optB88-vdW."], "structure": {"cell": {"a": 4.676, "c": 14.803}, "sites": [["Co", "6b", 0, 0, 0], ["C", "6a", 0, 0, 0.25], ["O", "18e", 0.2772, 0, 0.25]], "relaxed_in": "optB88-vdW", "starting_structure": "a measured one from the Crystallography Open Database"}, "values": {"bulk_modulus_in_GPa": 127, "shear_modulus_in_GPa": 56, "Young's_modulus_in_GPa": 146}, "notes_on_the_results": {"notes": ["Elastic constants in GPa (atoms relaxed under strains of about 1%, x along a and y in the plane of a and b): C₁₁ = 243, C₁₂ = 112, C₁₃ = 80.6, C₃₃ = 154, C₄₄ = 50.4, C₁₄ = 13.5.", "A polycrystal, by Hill's mean: bulk modulus 127 GPa, shear modulus 55.7 GPa, Young's modulus 146 GPa, Poisson's ratio 0.31."]}, "run_times": {"this_calculation": ["The learned potential PET-OMat, finite-difference Hessian to precondition DFT's relaxation, 5 runs (10 atoms): 8 to 10 s each on 4 vCPUs (Intel Xeon), summing to 44 s.", "VASP, optB88-vdW relaxation in a fixed cell for the elastic constants, 5 runs (10 atoms, 12×12×12 k-mesh, spin-polarised): from 6.4 min (2 steps) to 94 min (4 steps) on 16 vCPUs (AMD EPYC), summing to 4.4 h.", "Together these used 71 vCPU-hours."]}}